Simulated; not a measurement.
{"formula": "CaLaRh2", "space_group": "P4/mmm", "property": "electric field gradients and quadrupole couplings", "method": {"name": "r²SCAN", "program": "dft", "known_error": "In our tests on 74 crystals, 83 quadrupole couplings of various elements lay typically 10% from the measured ones, and within 25% four times in five, though small ones can be far off."}, "notes": ["The gradients are for atoms at rest. Vzz is the tensor's principal value of largest size. A coupling is the size of eQVzz/h, for the isotope's tabulated quadrupole moment Q (Stone, IAEA, INDC(NDS)-0833, 2021)."], "caution": "Some of these results are doubtful; see the notes after them.", "structure": {"cell": {"a": 4.803, "c": 3.648}, "sites": [["Ca", "1a", 0, 0, 0], ["La", "1c", 0.5, 0.5, 0], ["Rh", "2e", 0, 0.5, 0.5]], "relaxed_in": "r²SCAN", "starting_structure": "a calculated one from the Alexandria database"}, "values": {"sites": {"Ca": {"Vzz_1e21_V_per_m2": -2.77, "asymmetry": 0.0, "isotope": "43Ca", "quadrupole_coupling_size_MHz": 2.73, "highest_NQR_line_MHz": 0.585}, "La": {"Vzz_1e21_V_per_m2": 0.98, "asymmetry": 0.0, "Vzz_axis": "along c", "isotope": "139La", "quadrupole_coupling_size_MHz": 4.9, "highest_NQR_line_MHz": 1.05}, "Rh": {"Vzz_1e21_V_per_m2": -5.41, "asymmetry": 0.32}}}, "ground_state": {"method": "r²SCAN", "program": "dft", "energy_above_hull_meV_per_atom": 75, "magnetic_order": "none"}, "notes_on_the_results": {"notes": ["At Ca and Rh, a coarser mesh of k-points may change the gradient by up to a quarter, or by 0.04 × 10²¹ V/m² where it is small."]}, "run_times": {"this_property": ["r²SCAN single point with electric field gradients (4 atoms, 12,138 k-points): 13 s on 16 vCPUs (AMD EPYC).", "r²SCAN single point with electric field gradients (4 atoms, 4,608 k-points): 24 s on 4 vCPUs (AMD EPYC).", "Together these used 5.1 vCPU-minutes."]}}